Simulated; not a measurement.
{"conductor": "Ir (fcc)", "boundary": "Σ9 (221)[1-10] symmetric tilt boundary", "disorientation_deg": 38.9, "guest": "Ru", "series": ["The resistance that guests add to the Σ9 (221)[1-10] symmetric tilt boundary of Ir (fcc)", "The resistance that Ru adds to conductors' grain boundaries"], "method": "Landauer transmission at zero bias between two semi-infinite perfect crystals, from plane-wave PAW DFT in our DFT code, in r²SCAN, PBEsol, LAK (the meta-GGA of Lebeda, Aschebrock and Kümmel) and PBEsol+SOC (with spin–orbit coupling), all on one structure. The junction's potential comes from a slab of 76 atoms, with about 15 Å or more of each crystal, k-points that span 38 Å or more, a Gaussian smearing of 0.1 eV and no search for lower electronic states. Each crystal's potential comes from a bulk run of its own. The plane waves fade out smoothly around 570 eV in r²SCAN, 360 eV in PBEsol, 570 eV in LAK and 360 eV in PBEsol+SOC. The conductance per area, G, is averaged over the electrons' energies at 300 K, with the atoms at rest, and is summed over 1,051 inequivalent k-points in r²SCAN, which the program refined. With G₁ and G₂ the perfect crystals' ballistic conductances, the specific resistance is 1/G − (1/G₁ + 1/G₂)/2, a formula that takes the arriving electrons' directions to be randomised. 1 fΩ m² is 10⁻¹⁵ Ω m². Those sizes and methods are of the cell with 4.51 guests per nm². The clean boundary has the same cutoffs, in its own repeat.", "structure_found_by": "The clean boundary is flat, ordered and at 0 K. 1,811 trials on interatomic potentials, ranked by the learned potential PET-MAD, proposed its forms. r²SCAN relaxed the best in a periodic bicrystal, whose boundaries are about 12 Å apart, and this is the lowest that ended soundly, or the simplest that ties with it. It was then set between two perfect crystals at r²SCAN's lattice, which were held at the offset of that bicrystal's grains, and r²SCAN relaxed the 20 Å between them again, in a slab with about 7 Å or more of each. At 1.13 guests per nm², a learned potential proposed the guest's sites, r²SCAN relaxed 6 of them, and the lowest sound one was taken. Each denser cell starts from that site in a smaller repeat, with no new search, so it needn't be the lowest form at its coverage, and whether it would form wasn't calculated. Every cell was relaxed as a bicrystal with guests at one of its two boundaries, whose grains could part and slide, and then between perfect crystals as the clean one was. The guests are an ordered array, and not a random one. The dilute guest had no moment over 0.1 μB, so no cell has spin.", "tests": "On 15 ordered grain boundaries in 11 conductors, 25 Å of each crystal in the slab changed the resistance by at most 0.5%. Relaxing a region about 10 Å thicker around each of those boundaries changed its resistance by at most 2%. As a second code, SIESTA with TBtrans repeated 200 of our smaller ordered boundaries in PBEsol, on the same structures and by the same formula. Of those, 95 had a guest, and 183 were drawn at random. It gave no result on 2 more. Our DFT code's whole resistance differed from SIESTA's by a median 1.3%, and by at most 20%. In seven null tests, in which the guest was the host's own atom in a shaken supercell, the resistance came within 1.5% of the clean boundary's, and our margin for a real change is twice that. Without the refined run, what the guests add in the main method moved by a median 0.2% of the clean boundary's resistance, and by at most 3%, in 51 cells of 19 cases. A null test at copper's coherent twin was then 3.6% off, so without that run the margin is 7% at a boundary that reflects under a tenth.", "lab_check": "We found no usable measurement of what a known amount of an impurity adds to a boundary's resistance. On elemental metals' clean boundaries this method missed its lab check, as in earlier studies, since real polycrystals resisted up to several times as much.", "the_dilute_site": {"about": "In r²SCAN, PBEsol and RPBE, on r²SCAN's structures, scaled to each method's lattice, at a fixed length and at 0 K. A negative energy favours the boundary over the guest's lowest site in the bulk. In 20 tests, twice the area moved such an energy by about 0.04 eV on average (3 to 6% of the mean size), and by 0.2 eV at most. The lab check above isn't of these energies.", "sort": "in place of Ir", "distance_from_the_boundary's_plane_A": 3.67, "segregation_energy_eV": {"r²SCAN": -0.06, "PBEsol": -0.05, "RPBE": -0.05}}, "by_coverage": [{"guests_per_nm2": 1.13, "guests'_spacing_along_their_rows_and_between_those_A": [9.8, 9.0], "doubts": ["Some of these results are doubtful; see the notes after them."], "results": {"r²SCAN": {"specific_resistance_fOhm_m2": 0.643, "conductance_per_fOhm_m2": 0.8665, "perfect_crystal's_ballistic_conductance_per_fOhm_m2": 1.96, "percent_of_channels_reflected": 55.7, "program's_estimate_of_the_k_sum's_error_in_the_conductance_percent": 0.8}, "PBEsol": {"specific_resistance_fOhm_m2": 0.619, "conductance_per_fOhm_m2": 0.889, "perfect_crystal's_ballistic_conductance_per_fOhm_m2": 1.98, "percent_of_channels_reflected": 55.0, "program's_estimate_of_the_k_sum's_error_in_the_conductance_percent": 0.9}, "LAK": {"specific_resistance_fOhm_m2": 0.685, "conductance_per_fOhm_m2": 0.8298, "perfect_crystal's_ballistic_conductance_per_fOhm_m2": 1.92, "percent_of_channels_reflected": 56.9, "program's_estimate_of_the_k_sum's_error_in_the_conductance_percent": 0.9}, "PBEsol+SOC": {"specific_resistance_fOhm_m2": 0.681, "conductance_per_fOhm_m2": 0.8229, "perfect_crystal's_ballistic_conductance_per_fOhm_m2": 1.87, "percent_of_channels_reflected": 56.1, "program's_estimate_of_the_k_sum's_error_in_the_conductance_percent": 1.0}}, "clean_boundary's_specific_resistance_fOhm_m2": {"r²SCAN": 0.634, "PBEsol": 0.61, "LAK": 0.674, "PBEsol+SOC": 0.672}, "added_resistance_fOhm_m2": {"r²SCAN": 0.009, "PBEsol": 0.009, "LAK": 0.011, "PBEsol+SOC": 0.009}, "added_as_percent_of_the_clean": {"r²SCAN": 1, "PBEsol": 1, "LAK": 2, "PBEsol+SOC": 1}, "agreement": "The change is within our margin of 3% in every method.", "in_r²SCAN": {"guest's_neighbours_within_1.25_times_its_shortest_bonds_A": {"Ir": [2.67, 2.7, 2.7, 2.7, 2.71, 2.71, 2.71, 2.71, 2.71, 2.71, 2.75, 2.75]}, "widening_over_the_clean_boundary_A": 0.0, "grains'_slide_from_the_start_A": 0.0, "largest_change_in_a_distance_under_3.5_A_from_the_start_A": 0.01, "guest's_Bader_charge_e": 0.42}, "notes_on_the_results": {"doubts": ["In r²SCAN and PBEsol and LAK and PBEsol+SOC this cell or the clean one lacks the second, refined self-consistent run, so their difference is less sure."]}}, {"guests_per_nm2": 2.25, "guests'_spacing_along_their_rows_and_between_those_A": [5.4, 8.2], "doubts": ["Some of these results are doubtful; see the notes after them."], "results": {"r²SCAN": {"specific_resistance_fOhm_m2": 0.654, "conductance_per_fOhm_m2": 0.8588, "perfect_crystal's_ballistic_conductance_per_fOhm_m2": 1.96, "percent_of_channels_reflected": 56.2, "program's_estimate_of_the_k_sum's_error_in_the_conductance_percent": 0.8}, "PBEsol": {"specific_resistance_fOhm_m2": 0.631, "conductance_per_fOhm_m2": 0.8795, "perfect_crystal's_ballistic_conductance_per_fOhm_m2": 1.98, "percent_of_channels_reflected": 55.5, "program's_estimate_of_the_k_sum's_error_in_the_conductance_percent": 0.8}, "LAK": {"specific_resistance_fOhm_m2": 0.698, "conductance_per_fOhm_m2": 0.8223, "perfect_crystal's_ballistic_conductance_per_fOhm_m2": 1.93, "percent_of_channels_reflected": 57.4, "program's_estimate_of_the_k_sum's_error_in_the_conductance_percent": 0.9}, "PBEsol+SOC": {"specific_resistance_fOhm_m2": 0.693, "conductance_per_fOhm_m2": 0.8149, "perfect_crystal's_ballistic_conductance_per_fOhm_m2": 1.87, "percent_of_channels_reflected": 56.5, "program's_estimate_of_the_k_sum's_error_in_the_conductance_percent": 0.9}}, "clean_boundary's_specific_resistance_fOhm_m2": {"r²SCAN": 0.634, "PBEsol": 0.61, "LAK": 0.674, "PBEsol+SOC": 0.672}, "added_resistance_fOhm_m2": {"r²SCAN": 0.02, "PBEsol": 0.021, "LAK": 0.023, "PBEsol+SOC": 0.021}, "added_as_percent_of_the_clean": {"r²SCAN": 3, "PBEsol": 3, "LAK": 3, "PBEsol+SOC": 3}, "agreement": "All 4 methods with a value have it raise the resistance, by 3%.", "in_r²SCAN": {"guest's_neighbours_within_1.25_times_its_shortest_bonds_A": {"Ir": [2.66, 2.7, 2.7, 2.7, 2.71, 2.71, 2.71, 2.71, 2.72, 2.72, 2.75, 2.75]}, "widening_over_the_clean_boundary_A": -0.01, "grains'_slide_from_the_start_A": 0.01, "largest_change_in_a_distance_under_3.5_A_from_the_start_A": 0.05, "guest's_Bader_charge_e": 0.41}, "notes_on_the_results": {"doubts": ["In r²SCAN and PBEsol and LAK and PBEsol+SOC this cell or the clean one lacks the second, refined self-consistent run, so their difference is less sure."]}}, {"guests_per_nm2": 4.51, "guests'_spacing_along_their_rows_and_between_those_A": [2.7, 8.2], "doubts": ["Some of these results are doubtful; see the notes after them."], "results": {"r²SCAN": {"specific_resistance_fOhm_m2": 0.686, "conductance_per_fOhm_m2": 0.8352, "perfect_crystal's_ballistic_conductance_per_fOhm_m2": 1.96, "percent_of_channels_reflected": 57.3, "program's_estimate_of_the_k_sum's_error_in_the_conductance_percent": 0.8}, "PBEsol": {"specific_resistance_fOhm_m2": 0.657, "conductance_per_fOhm_m2": 0.8597, "perfect_crystal's_ballistic_conductance_per_fOhm_m2": 1.97, "percent_of_channels_reflected": 56.5, "program's_estimate_of_the_k_sum's_error_in_the_conductance_percent": 0.8}, "LAK": {"specific_resistance_fOhm_m2": 0.73, "conductance_per_fOhm_m2": 0.8, "perfect_crystal's_ballistic_conductance_per_fOhm_m2": 1.92, "percent_of_channels_reflected": 58.4, "program's_estimate_of_the_k_sum's_error_in_the_conductance_percent": 0.8}, "PBEsol+SOC": {"specific_resistance_fOhm_m2": 0.719, "conductance_per_fOhm_m2": 0.7983, "perfect_crystal's_ballistic_conductance_per_fOhm_m2": 1.87, "percent_of_channels_reflected": 57.4, "program's_estimate_of_the_k_sum's_error_in_the_conductance_percent": 1.0}}, "clean_boundary's_specific_resistance_fOhm_m2": {"r²SCAN": 0.634, "PBEsol": 0.61, "LAK": 0.674, "PBEsol+SOC": 0.672}, "added_resistance_fOhm_m2": {"r²SCAN": 0.052, "PBEsol": 0.047, "LAK": 0.056, "PBEsol+SOC": 0.047}, "added_as_percent_of_the_clean": {"r²SCAN": 8, "PBEsol": 8, "LAK": 8, "PBEsol+SOC": 7}, "agreement": "All 4 methods with a value have it raise the resistance, by 7% to 8%.", "in_r²SCAN": {"guest's_neighbours_within_1.25_times_its_shortest_bonds_A": {"Ir": [2.66, 2.69, 2.69, 2.7, 2.7, 2.7, 2.71, 2.71, 2.74, 2.74], "Ru": [2.72, 2.72]}, "widening_over_the_clean_boundary_A": -0.02, "grains'_slide_from_the_start_A": 0.01, "largest_change_in_a_distance_under_3.5_A_from_the_start_A": 0.03, "guest's_Bader_charge_e": 0.37}, "notes_on_the_results": {"doubts": ["In r²SCAN and PBEsol and LAK and PBEsol+SOC this cell or the clean one lacks the second, refined self-consistent run, so their difference is less sure."]}}], "the_boundary": {"about": "In r²SCAN, for the clean boundary in the periodic bicrystal. A bond joins atoms within 3.28 Å. An atom is disturbed if its neighbours lie, as a root mean square, over a tenth of the shortest bond from their places in either grain.", "lattice_constants_A": [3.845, 3.845, 3.845], "energy_J_m2": 1.286, "excess_volume_A3_per_A2": 0.3, "repeat's_area_A2": 22.2, "the_boundary's_plane_is": "a glide plane", "disturbed_atoms_per_nm2": 36.1, "net_bonds_missing_per_nm2": 27.1, "shortest_distances_A": {"bicrystal": {"Ir–Ir": 2.56}, "bulk": {"Ir–Ir": 2.72}}}, "structure_at_4.51_guests_per_nm2": {"guest's_place_among_the_atoms_between_counted_from_0": 9, "repeat_in_the_plane_A": [[2.7188, 0.0, 0.0], [0.0, 8.1564, 0.0]], "lower_crystal": {"fills_the_heights_below_A": 2.722, "vectors_A": [[-2.7188, 0.0, 0.0], [0.0, -8.1564, 0.0], [1.3594, 2.2657, 0.6408]], "atoms_A": [["Ir", 0.68, 2.036, 6.247]]}, "atoms_between_A": [["Ir", 2.039, 7.016, 3.04], ["Ir", 0.679, 1.134, 3.678], ["Ir", 2.039, 3.402, 4.324], ["Ir", 0.679, 5.676, 4.974], ["Ir", 2.039, 7.943, 5.602], ["Ir", 0.679, 2.053, 6.262], ["Ir", 2.038, 4.286, 6.898], ["Ir", 0.679, 6.571, 7.519], ["Ir", 2.038, 0.71, 8.178], ["Ru", 0.679, 2.945, 8.806], ["Ir", 2.038, 5.203, 9.417], ["Ir", 0.679, 7.49, 10.069], ["Ir", 2.038, 1.551, 10.735], ["Ir", 0.678, 3.885, 11.295], ["Ir", 2.038, 6.068, 11.926], ["Ir", 0.679, 1.994, 13.007], ["Ir", 2.038, 7.972, 13.634], ["Ir", 0.678, 5.637, 14.192], ["Ir", 2.038, 3.417, 14.866], ["Ir", 0.678, 1.153, 15.519], ["Ir", 2.038, 7.036, 16.15], ["Ir", 0.678, 4.779, 16.773], ["Ir", 2.038, 2.517, 17.426], ["Ir", 0.678, 0.236, 18.068], ["Ir", 2.037, 6.139, 18.699], ["Ir", 0.678, 3.878, 19.352], ["Ir", 2.037, 1.608, 19.97], ["Ir", 0.678, 7.494, 20.631], ["Ir", 2.037, 5.228, 21.27], ["Ir", 0.678, 2.955, 21.91]], "upper_crystal": {"fills_the_heights_above_A": 22.228, "vectors_A": [[2.7188, 0.0, 0.0], [0.0, 8.1564, 0.0], [-1.3594, -2.2657, 0.6408]], "atoms_A": [["Ir", 2.037, 6.132, 18.703]]}}, "run_times": ["r²SCAN relaxation between two leads, in our DFT code (52 atoms): 10 s on one H200.", "r²SCAN relaxation of a bicrystal and its third vector, in our DFT code, 4 runs (76 to 152 atoms): 44 to 732 s each on 32 vCPUs (AMD EPYC, AMD EPYC 9755, Intel Xeon).", "r²SCAN relaxation between two leads, in our DFT code, 3 runs (52 to 208 atoms): 106 to 975 s each on 32 vCPUs (AMD EPYC, Intel Xeon).", "r²SCAN transmission in our DFT code, 2 runs (76 to 304 atoms): 50 to 612 s each on one H100.", "PBEsol transmission in our DFT code (304 atoms): 476 s on one H100.", "LAK transmission in our DFT code, 2 runs (76 to 304 atoms): 53 to 562 s each on one H100.", "PBEsol+SOC transmission in our DFT code, 4 runs (76 to 304 atoms): 98 to 3,433 s each on one H100.", "PBEsol transmission in our DFT code, 3 runs (76 to 152 atoms): 621 to 1,344 s each on 32 vCPUs (AMD EPYC, Intel Xeon).", "r²SCAN transmission in our DFT code, 2 runs (76 to 152 atoms): 828 to 2,292 s each on 32 vCPUs (AMD EPYC).", "LAK transmission in our DFT code, 2 runs (76 to 152 atoms): 972 to 2,146 s each on 32 vCPUs (AMD EPYC).", "r²SCAN relaxation of a bicrystal and its third vector, in our DFT code, 2 runs (38 atoms): 33 to 163 s each on 16 vCPUs (Intel Xeon)."]}